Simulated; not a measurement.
{"formula": "CaNi4Ir", "space_group": "Cmmm", "property": "relaxed structure and formation energy", "method": {"name": "r²SCAN", "program": "dft", "known_error": "On magnetic metals in our tests, it missed measured formation enthalpies by 0.08 eV per atom and volumes by 2% on average. Its competing phases and elements may have used any of our builds. Put on one zero, their energies agreed within 0.13 meV per atom in nine of ten, but about one magnetic run in fifty ended in another state."}, "notes": ["A learned potential took the relaxation's first steps, and DFT finished it. No distortion of lower symmetry was looked for, except any that an order of spins or orbitals brings, so the crystal may be unstable against one.", "The values with spin–orbit coupling rest on a further run, with no atom moved and the spins started along c. All the others leave it out.", "The hull is built from a list of measured and predicted phases of these elements, in the same method. Most of those were relaxed by a learned potential and then loosely by DFT, which in a few left the potential's cell as it was.", "In our tests the cohesive energies of 22 transition metals missed by 0.4 eV per atom on average, and a compound carries its elements' errors in proportion.", "The states at the Fermi level are averaged over about 0.1 eV.", "A label such as Ni1 counts that element's sites, in the structure's order.", "The formation energy is relative to fcc Ca, ferromagnetic fcc Ni and fcc Ir.", "Our list of phases has no other structure of this formula, so none was compared.", "r²SCAN can give a metal moments that are too large, or that the real one lacks, and can choose the wrong order."], "structure": {"cell": {"a": 4.909, "b": 8.745, "c": 3.953}, "sites": [["Ca", "2a", 0, 0, 0], ["Ni", "4f", 0.25, 0.25, 0.5], ["Ni", "4i", 0, 0.3291, 0], ["Ir", "2c", 0.5, 0, 0.5]], "relaxed_in": "r²SCAN", "before_relaxation": {"source": "a calculated one, made by putting other elements into a structure from the Materials Project or the Crystallography Open Database and relaxing it with the learned potential PET-OMat", "space_group": "Cmmm", "cell": {"a": 4.933, "b": 8.766, "c": 3.988}, "sites": [["Ca", "2a", 0, 0, 0], ["Ni", "4f", 0.25, 0.25, 0.5], ["Ni", "4i", 0, 0.3283, 0], ["Ir", "2c", 0.5, 0, 0.5]]}}, "values": {"formation_energy_eV_per_atom": -0.131, "energy_above_hull_meV_per_atom": 76, "cohesive_energy_eV_per_atom": 4.77, "band_gap_eV": 0.0, "states_at_fermi_level_per_eV_per_atom": 0.97, "unenhanced_sommerfeld_coefficient_mJ_per_K2_per_mol_of_atoms": 2.28, "density_g_per_cm3": 9.14, "volume_Å3_per_atom": 14.14, "magnetic_order": "ferromagnetic", "kind_of_order_is_decided_in_this_method": true, "net_moment_μB_per_formula_unit": 2.46, "formation_energy_with_spin_orbit_eV_per_atom": -0.135, "band_gap_with_spin_orbit_eV": 0.0, "states_at_fermi_level_with_spin_orbit_per_eV_per_atom": 1.01, "dimensions_of_bonding": 3, "is_polar": false, "nearest_neighbours_Å": {"Ni–Ni": 2.43, "Ni–Ir": 2.48, "Ca–Ni": 2.87}, "neighbours": {"Ca": "14 Ni (4 at 2.87, 2 at 2.88 and 8 at 3.19 Å) and 4 Ir at 3.15 Å", "Ni1": "6 Ni (4 at 2.43 and 2 at 2.45 Å), 2 Ir at 2.51 Å and 4 Ca at 3.19 Å [icosahedron]", "Ni2": "7 Ni (4 at 2.43, 2 at 2.82 and 1 at 2.99 Å), 2 Ir at 2.48 Å and 3 Ca (2 at 2.87 and 1 at 2.88 Å)", "Ir": "8 Ni (4 at 2.48 and 4 at 2.51 Å) and 4 Ca at 3.15 Å [icosahedron]"}, "shortest_distances_of_other_pairs_Å": {"Ca–Ca": 3.95, "Ir–Ir": 3.95}, "lowest_mixture_of_other_formulas": [{"formula": "CaNiIr", "space_group": "P4_122", "share_of_atoms": 0.5, "formation_energy_eV_per_atom": -0.416, "structure_is_from": "our own calculations"}, {"formula": "Ni", "share_of_atoms": 0.5}], "energy_above_that_mixture_meV_per_atom": 76}, "run_times": {"relaxation_and_ground_state": ["The learned potential PET-OMat, first guess at the structure, which DFT may not use (6 atoms): 8 s on 4 vCPUs (AMD EPYC).", "r²SCAN single point, 13 runs: from 8 s (6 atoms, 120 k-points, spin-polarised) to 41 s (12 atoms, 180 k-points, spin-polarised, light settings) on 4 vCPUs (AMD EPYC), summing to 5.3 min.", "r²SCAN single point, 7 runs (12 atoms, spin-polarised): from 11 s (180 k-points, light settings) to 30 s (550 k-points) on 16 vCPUs (AMD EPYC), summing to 2.0 min.", "r²SCAN relaxation, 2 runs (spin-polarised, 5 steps): 13 s (6 atoms, 504 k-points) and 25 s (12 atoms, 252 k-points) on 16 vCPUs (AMD EPYC).", "r²SCAN single point with band energies (6 atoms, 1,100 k-points, bands at 393 k-points, spin-polarised): 16 s on 16 vCPUs (AMD EPYC).", "r²SCAN single point with density of states (6 atoms, 256 k-points, 2,048-point k-mesh for the density of states, spin-polarised): 15 s on 16 vCPUs (AMD EPYC).", "r²SCAN+SOC single point with density of states (6 atoms, 256 k-points, 2,048-point k-mesh for the density of states): 34 s on 16 vCPUs (AMD EPYC).", "Together these used 81 vCPU-minutes."]}}